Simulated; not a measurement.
{"formula": "Gd3YV4O16", "space_group": "C222", "property": "refractive index and optical absorption", "method": {"name": "r²SCAN by independent particles, moved to HSE06's gap, without excitons, local fields, phonons or spin–orbit coupling", "program": "dft", "known_error": "We have no test on magnets, and in our tests on 54 other crystals with direct gaps over 1.2 eV, it missed the refractive index measured below the gap by 3% on average."}, "notes": ["In a magnet one shift for all transitions is crude, and those within an ion's own shell, which colour many such crystals, are missing. r²SCAN misplaces the f levels of Gd, so the transitions from or to them are unreliable.", "The onsets share the error of HSE06's gap. In our tests on 35 oxides of early transition metals to which it gave over 4 eV, HSE06's gap was always wider than the measured one, mostly an edge of absorption, by 1.0 eV on average.", "The remaining notes are on the crystal's structure and ground state.", "In a wide-gap oxide of Ti, V, Nb, Ta, Mo or W, the gap in r²SCAN is typically 0 to 15% below the measured edge of absorption, by our tests.", "r²SCAN can choose the wrong magnetic order, or give one to a crystal that really has none."], "caution": "The crystal's structure or ground state is in some doubt; see the notes after the results.", "structure": {"cell": {"a": 6.326, "b": 10.171, "c": 10.174}, "sites": [["Gd", "2a", 0, 0, 0], ["Gd", "4k", 0.25, 0.25, 0.2512], ["Y", "2c", 0.5, 0, 0.5], ["V", "2b", 0, 0.5, 0], ["V", "2d", 0, 0, 0.5], ["V", "4k", 0.25, 0.25, 0.7475], ["O", "8l", 0.0784, 0.1589, 0.8395], ["O", "8l", 0.0785, 0.3423, 0.6562], ["O", "8l", 0.1722, 0.4086, 0.0913], ["O", "8l", 0.1737, 0.0908, 0.4091]], "relaxed_in": "r²SCAN", "starting_structure": "a calculated one from the Materials Project"}, "values": {"refractive_index_at_long_wavelengths": 2.04, "electronic_permittivity": 4.17, "refractive_index_at_589_nm": 2.09, "refractive_index_at_589_nm_by_polarisation": {"along a": 2.21, "along b": 2.03, "along c": 2.03}, "birefringence_at_long_wavelengths": 0.163, "birefringence_at_589_nm": 0.177, "abbe_number": 28, "onset_of_direct_absorption_at_1_per_μm_eV": 4.8, "onset_above_band_gap_eV": 0.3, "onset_of_direct_absorption_at_10_per_μm_eV": 5.21, "direct_absorption_at_589_nm_per_μm": 0, "efficiency_of_an_ideal_solar_cell_0.5_μm_thick_by_direct_absorption_percent": 0.0}, "ground_state": {"method": "r²SCAN", "program": "dft", "energy_above_hull_meV_per_atom": 1, "magnetic_order": "ferrimagnetic", "kind_of_order_is_decided_in_this_method": false}, "notes_on_the_results": {"notes": ["Every transition is moved up by 1.15 eV, which makes the least direct gap 4.50 eV, as in HSE06. That is also its band gap. The calculated cell is nearly 2 copies of a smaller one, whose bands it folds together, so the least direct gap here may be an indirect gap of that smaller cell.", "The transition across r²SCAN's least direct gap, at Γ in this cell's folded zone, is forbidden or nearly so: its Kane energy 2|p|²/m is under 0.01 eV. The first transition at that point whose mean Kane energy is 1 eV or more lies 0.39 eV higher.", "Some polarisation reaches 1 per μm at 4.77 eV, and at 4.87 eV all of them do, a spread of 0.11 eV. By axis, it is first reached at 4.87 eV along a, 4.77 eV along b and 4.77 eV along c.", "Up to 11 eV, the mean ε₂, smoothed by 0.1 eV, has peaks of 6.2 at 5.6 eV, 4.1 at 6.3 eV, 6.1 at 8.2 eV and 5.0 at 10.2 eV.", "The remaining notes are on the crystal's structure and ground state.", "The magnetic order is undecided, since the lowest states are too close to rank with confidence."]}, "run_times": {"this_property": ["HSE06 single point with band energies (24 atoms, 18 k-points, bands at 4 k-points, spin-polarised): 64 s on 16 vCPUs (AMD EPYC).", "r²SCAN single point with independent-particle optics (24 atoms, 120 k-points, 60-point k-mesh for the optics, 242 bands, k·p interpolation between the k-points, spin-polarised): 2.2 min on 16 vCPUs (Intel Xeon).", "r²SCAN single point with independent-particle optics (24 atoms, 120 k-points, 1 k-point for the optics, 99 empty bands, spin-polarised): 71 s on 16 vCPUs (AMD EPYC).", "Together these used 72 vCPU-minutes."]}}